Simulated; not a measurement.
{"formula": "Rb2Ba3US6", "space_group": "C2/m", "property": "refractive index and optical absorption", "method": {"name": "r²SCAN+rVV10 by independent particles, moved to HSE06's gap, without excitons, local fields, phonons or spin–orbit coupling", "program": "dft", "known_error": "We have no test on magnets, and in our tests on 54 other crystals with direct gaps over 1.2 eV, it missed the refractive index measured below the gap by 3% on average."}, "notes": ["Spin–orbit coupling, which is left out, splits a partly filled f shell, and may change the gap and this spectrum markedly.", "The onsets share the error of HSE06's gap. We have no test on such magnets, and in our tests on four magnetic dioxides of actinides HSE06 missed the measured gap by 0.3 eV on average.", "The remaining notes are on the crystal's structure and ground state.", "A partly filled 5f shell has several states in r²SCAN, and a calculation can end in one that is up to 0.1 eV per atom above the lowest, with another gap and another ranking of the magnetic orders.", "The ground state's moments on uranium are the spins alone, without the orbital moments that spin–orbit coupling brings. The real moments on uranium, and their order, may be quite different, or they may vanish.", "r²SCAN puts the filled 5f levels of uranium too high and the empty ones too low, so the real gap may be much wider than r²SCAN's.", "r²SCAN+rVV10 can choose the wrong magnetic order, or give one to a crystal that really has none."], "caution": "Some of these results are doubtful; see the notes after them.", "values": {"refractive_index_at_long_wavelengths": 2.02, "electronic_permittivity": 4.08, "refractive_index_at_589_nm": 2.08, "refractive_index_at_589_nm_by_polarisation": {"at 4° from b": 2.06, "at 5° from a": 2.07, "nearly perpendicular to the ab plane": 2.12}, "birefringence_at_long_wavelengths": 0.044, "birefringence_at_589_nm": 0.058, "abbe_number": 21, "onset_of_direct_absorption_at_1_per_μm_eV": 3.04, "onset_above_band_gap_eV": 0.23, "onset_of_direct_absorption_at_10_per_μm_eV": 4.29, "direct_absorption_at_589_nm_per_μm": 0, "efficiency_of_an_ideal_solar_cell_0.5_μm_thick_by_direct_absorption_percent": 3.0}, "structure": {"cell": {"a": 7.896, "b": 13.532, "c": 7.455, "beta": 110.89}, "sites": [["Rb", "4g", 0, 0.165, 0], ["Ba", "2c", 0, 0, 0.5], ["Ba", "4h", 0, 0.3266, 0.5], ["U", "2b", 0, 0.5, 0], ["S", "4i", 0.2998, 0, 0.2337], ["S", "8j", 0.2234, 0.3548, 0.2395]], "relaxed_in": "r²SCAN+rVV10", "starting_structure": "a calculated one from the Alexandria database"}, "ground_state": {"method": "r²SCAN+rVV10", "program": "dft", "energy_above_hull_meV_per_atom": 53, "magnetic_order": "antiferromagnetic", "kind_of_order_is_decided_in_this_method": false}, "notes_on_the_results": {"notes": ["Every transition is moved up by 1.95 eV, which makes the least direct gap 2.86 eV, as in HSE06. The band gap in HSE06 is 2.82 eV, and without phonons nothing is absorbed between the two.", "The transition across r²SCAN+rVV10's least direct gap is forbidden or nearly so: its Kane energy 2|p|²/m is under 0.01 eV. The first transition at that point whose mean Kane energy is 1 eV or more lies 2.69 eV higher.", "Some polarisation reaches 1 per μm at 2.91 eV, and at 3.96 eV all of them do, a spread of 1.05 eV. The first polarisation lies at 5° from c and the last at 30° from a, 52° apart. In between, the strongest absorption falls back to 0.04 per μm, at 3.24 eV.", "Up to 10 eV, the mean ε₂, smoothed by 0.1 eV, has peaks of 5.1 at 8.2 eV and 5.3 at 9.6 eV.", "Sunlight (AM1.5G) offers 3.0 mA/cm² above the band gap of 2.82 eV, of which a film 500 nm thick on a mirror, with no reflection at its front, absorbs 1.3. With only the radiative loss of a perfect absorber with that gap, a film's efficiency would be 3.0%. That is as uncertain as the absorption near the edge.", "The shift exceeds the gap that it corrects, so the strength of the absorption near the edge is uncertain. Where that absorption is strong, the index is uncertain too, even at long wavelengths. In a magnet one shift for all transitions is crude, and those within an ion's own shell, which colour many such crystals, are missing. Its magnetic order, with its orbitals, has less symmetry than the given structure, and so adds to any difference between polarisations. Domains, or warmth, would average that part out. With uranium, spin–orbit coupling could lower the edge by anything from almost nothing to about 1.2 eV, and no value from this spectrum is corrected for that. If p, d or f levels of uranium form a band edge, spin–orbit coupling mixes them, which can brighten a weak or forbidden transition, though not one that parity forbids, and can shrink the spread between polarisations. r²SCAN+rVV10 misplaces the f levels of uranium, so the transitions from or to them are unreliable.", "The remaining notes are on the crystal's structure and ground state.", "The magnetic order is undecided, since the orders that were compared may have ended in different structures or states.", "In its magnetic order, a distortion shifts atoms by up to 0.01 Å, which is averaged out in the structure that is given."]}, "run_times": {"this_property": ["HSE06 single point with band energies, with its SCF unconverged, 2 runs (24 atoms, 12 k-points, bands at 6 k-points, spin-polarised): 2.7 to 18 min each on 32 vCPUs (Intel Xeon).", "PBEsol+U single point, 2 runs (24 atoms, 4 k-points, spin-polarised): 16 s to 4.7 min each on 4 vCPUs (Intel Xeon).", "PBEsol+U search for the lowest filling of the orbitals (24 atoms, 4 k-points, spin-polarised, light settings): 7.0 min on 4 vCPUs (Intel Xeon).", "HSE06 single point with band energies (24 atoms, 12 k-points, bands at 6 k-points, spin-polarised): 32 min on 32 vCPUs (Intel Xeon).", "r²SCAN+rVV10 single point with independent-particle optics, with its SCF unconverged, 2 runs (24 atoms, 90 k-points, 183 empty bands, spin-polarised): 4.0 to 22 min each on 16 vCPUs.", "r²SCAN+rVV10 single point with independent-particle optics, 2 runs (24 atoms, 90 k-points, spin-polarised): 9.5 min (1 k-point for the optics, 93 empty bands) and 54 min (183 empty bands, k·p interpolation between the k-points) on 32 vCPUs (Intel Xeon).", "Together these used 69 vCPU-hours."]}}